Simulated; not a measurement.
{"formula": "Ca2AgSn8", "space_group": "P4/mmm", "property": "Mössbauer parameters", "of": {"nucleus": "119Sn"}, "method": {"name": "r²SCAN", "program": "dft", "known_error": "In our tests its isomer shifts missed 27 measured ones by 0.12 mm/s on average, and its splittings were typically a quarter off, and too large for tin(II)."}, "notes": ["The parameters are for atoms at rest. Velocities are for the γ ray of 23.87 keV. The splitting has the sign of eQVzz, for the excited level's tabulated quadrupole moment Q of −132 mb (Stone, IAEA, INDC(NDS)-0833, 2021). A site's number counts its element's sites in the structure's order.", "The isomer shift is against CaSnO₃ or SnO₂, from the density at the nucleus by a straight line that is fitted to the measured shifts of 27 sites. How well it ranks similar crystals hasn't been tested.", "Spin–orbit coupling is left out, which can move the gradients at and beside Sn. In our tests it moved some heavy elements' by next to nothing, and Bi's in Bi₂Se₃ by over half.", "The remaining notes are on the crystal's structure and ground state.", "r²SCAN puts grey tin, the reference for Sn, about 0.1 eV per atom too far below white tin, the metal (against the real difference in Mehl et al., arXiv:2010.07168). So a metal's formation energy can be about 0.1 eV too high for each Sn atom, as our fit to measured intermetallics also finds, with a wide scatter. That changes its energy above the hull only where elemental Sn is a competing phase."], "structure": {"cell": {"a": 4.753, "c": 12.946}, "sites": [["Ca", "2g", 0, 0, 0.3205], ["Ag", "1a", 0, 0, 0], ["Sn", "2e", 0, 0.5, 0.5], ["Sn", "2h", 0.5, 0.5, 0.3142], ["Sn", "4i", 0, 0.5, 0.1323]], "relaxed_in": "r²SCAN", "starting_structure": "a calculated one from the Alexandria database"}, "values": {"sites": {"Sn1": {"isomer_shift_mm_per_s": 2.57, "quadrupole_splitting_mm_per_s": -1.15, "Vzz_1e21_V_per_m2": 13.9, "asymmetry": 0.02, "Vzz_axis": "at right angles to c"}, "Sn2": {"isomer_shift_mm_per_s": 2.64, "quadrupole_splitting_mm_per_s": -1.15, "Vzz_1e21_V_per_m2": 13.8, "asymmetry": 0, "Vzz_axis": "along c"}, "Sn3": {"isomer_shift_mm_per_s": 2.68, "quadrupole_splitting_mm_per_s": -0.67, "Vzz_1e21_V_per_m2": 8.04, "asymmetry": 0.22, "Vzz_axis": "at right angles to c"}}, "mean_isomer_shift_mm_per_s": 2.64}, "ground_state": {"method": "r²SCAN", "program": "dft", "energy_above_hull_meV_per_atom": 122, "magnetic_order": "none"}, "notes_on_the_results": {"notes": ["At Sn3, a coarser mesh of k-points changes the quadrupole splitting by 0.04 mm/s.", "By Löwdin's projections, Sn1's valence shell holds 1.58 s and 2.57 p electrons, of which the p orbital along the axis of Vzz holds 0.72 electrons, and the two across it 0.92 each on average; Sn2's valence shell holds 1.60 s and 2.53 p electrons, of which the p orbital along the axis of Vzz holds 0.71 electrons, and the two across it 0.91 each on average; Sn3's valence shell holds 1.65 s and 2.55 p electrons, of which the p orbital along the axis of Vzz holds 0.76 electrons, and the two across it 0.90 each on average. These counts move charge from anions to cations, so they compare only between sites with like neighbours, and to about 0.03 electron. In our tests such counts followed large changes of a gradient, but not always those of about 10%. In a few test crystals an s electron was worth about +3.6 mm/s of shift, and a p electron −0.4."]}, "run_times": {"this_property": ["r²SCAN single point with electric field gradients (11 atoms, 726 k-points): 10 s on 16 vCPUs (AMD EPYC).", "r²SCAN single point with electric field gradients (11 atoms, 324 k-points): 21 s on 4 vCPUs (AMD EPYC).", "r²SCAN single point (11 atoms, 324 k-points): 28 s on 4 vCPUs (AMD EPYC).", "Together these used 5.9 vCPU-minutes."]}}